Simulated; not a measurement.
{"subject": "A step of wet etching: the Si–Si bond of Si(SiH₃)(OH)₂–SiH₃, attacked in water by water, helped by H₃PO₄, with 3 further water molecules", "context": "The cluster is a free molecule that stands for one site of silicon, with no lattice to hold it. The etchant is met in hot phosphoric acid. Clusters and etchants are crossed systematically, so this needn't be a workable etch, and one step's rate isn't a film's etch rate.", "cluster_smiles": "O[Si:1](O)([SiH3])[SiH3:2]", "etchant_smiles": "[OH2:3].OP(O)(O)=O", "numbered_atoms": "1 is the centre, 2 leaves it, and 3 or an atom like it attacks. Protons on N, O, S and halogens are free to move, so the names are of the starting forms.", "total_charge": 0, "method": {"search": "A learned potential (OrbMol-v2), with a correction for the solvent that we fitted to DFT, searched at random for the complexes, intermediates and saddles, with protons passing directly or by way of the other molecules. It kept only paths on which the named etchant breaks the named bond, though a water may bind the centre too, and which leave the cluster's other bonds whole. So an attack by another of the molecules, on another bond or on a capping group may be faster. Most of that search ran on a quicker network that we taught to copy the potential, which then refined the lowest. All structures are closed shells, so no path by way of radicals, or of the solid's own electrons and holes, was searched.", "structures_and_vibrations": "B3LYP-D4 in PySCF, in a C-PCM continuum of water with SMD's radii (but at least 2 Å for metals), then converged the lowest candidates, followed each saddle downhill to both its ends by relaxations in short steps, and gave the vibrations, by differences of its forces. Its basis is def2-SVP on H to F, and def2-TZVP on heavier atoms without the main groups' f functions, with diffuse functions on N, chalcogens and halogens. Every structure, vibration and energy here is from DFT or beyond. ", "energies": "Final energies are single points by PySCF, in the def2-TZVPD basis with density fitting, in SMD's continuum of water at 25 °C, with SMD18's radii for Br and I and at least 2 Å for each metal. Elements past Kr have def2's scalar-relativistic core potentials, and there is no other relativity, no spin–orbit coupling and no counterpoise correction. The second continuum is C-PCM, with 1.2 times the van der Waals radii (1.32 Å for H, and at least 2.4 Å for metals) and no surface tensions. The values in a vacuum are on the same structures. There most ions with two or more negative charges don't bind their last electrons, which only the basis holds in. CCSD(T) is a composite estimate of its basis limit in a vacuum, with ωB97M-V's solvation energy added: Hartree–Fock in quadruple zeta, MP2's correlation extrapolated from triple and quadruple zeta (both by PySCF), and Psi4's DLPNO-CCSD(T) less its local MP2 in triple zeta, with its normal cut-offs, but for a tight one on pairs and looser ones on triples. The bases are jun-cc-pV(n+d)Z for H, B to F and Al to Cl, cc-pwCVnZ for the d block, and aug-cc-pwCVnZ less its highest diffuse shell for the heavier p block, with core potentials from Cu on. The d block's outer cores and the heavier p block's d shells are correlated, and other cores are frozen. On 14 small reactions of ours, the local approximation was 0.014 eV (0.6% of their mean size) from canonical CCSD(T) on average, and at most 0.04 eV (3%), and bound every complex a little too weakly.", "charges_and_bond_orders": "Charges, Wiberg's bond orders (both in intrinsic atomic orbitals) and frontier levels are ωB97M-V's in SMD. Atoms are numbered by their lines in that point's own structure, and angles are in degrees.", "free_energies": "A free energy adds to each method's energy the zero-point and thermal terms of a rigid rotor and harmonic oscillator, with Grimme's free-rotor entropy for soft modes, at 1 mol/L. Each state is the lowest arrangement that was found for it, with no symmetry number or entropy of conformers, so values are for one bond. Changes of conformer and of hydrogen bonds, the moves of protons away from an intermediate's centre or within the reactants' and products' complexes, and a metal's uptake of water are all taken to be fast.", "barriers_and_rates": "The barrier is the largest rise in free energy along the path, from the separate reactants, their complex, or any intermediate that is reached before that rise's top. B3LYP-D4, with estimated thermal terms, judges which minima off the path are so reached. But where such a minimum seemed deep enough to raise the barrier, and its way in lay within about 30 kJ/mol of that top, ωB97M-V at 25 °C settles it for all methods. Every method's barrier is along the path that is lowest by ωB97M-V, which needn't be its own lowest. Rates are Eyring's, with no tunnelling or recrossing. The continuum is that of pure water at 25 °C at every temperature, which is a rough stand-in for a hot or concentrated bath, and its own entropy is counted in the energy. Bringing molecules together costs a gas's entropy here, so a barrier from the separate reactants probably grows too fast with temperature, by roughly 15 kJ/mol in 100 K, and these rates give no reliable activation energy."}, "known_errors": "These calculations missed their check against measurements, in every method. On 31 measured rates of molecules in water, ωB97M-V's barriers are 13 kJ/mol (17%) off on average, which is over a hundredfold in rate. It orders 49 of 53 clearly different pairs of molecules' rates rightly, but its differences are about as far off as the measured ones are large. Against 19 etch rates of Si, Ge and their compounds, each taken as one site's barrier, it's 27 kJ/mol (30%) off, and orders only 16 of 21 clear pairs rightly, so it doesn't predict selectivities. Its 22 activation energies are 30 kJ/mol (51%) too low on average. No molecule tested an oxidation, fluoride's attack on Si, or any bond of Si or Ge but Si–O, and nothing tested HfO₂, ZrO₂, a low-k film or any III–V compound but AlN. For Si–Si and Si–H bonds, ωB97M-V's barriers are 4 kJ/mol (5%) off on average against five etch rates of silicon, in baths with no oxidant. Water's own path also runs in such a bath, so a barrier above water's doesn't mean that this etchant slows the step. In our own tests, three new searches in place of the one, with an earlier and less thorough way of following them up, moved 102 barriers by 4 kJ/mol (6%) on average, 13 of them by over 10, and by at most 26. Converging and vibrating the structures again in a triple-zeta basis on every atom moved 21 smaller cases' barriers by 1.2 kJ/mol (1.4%) on average, and by at most 4. The forces leave out the grid's response. Adding it, on a finer grid, moved 34 structures' free energies by 0.3 kJ/mol on average (0.4% of a typical barrier), and by at most 3.", "separate_reactants": {"about": "The zero of every level is the cluster alone at 1 mol/L, and the etchant together with its waters at 1 mol/L, each in the continuum.", "cluster": {"centre": "Si2", "centre's_charge": 1.08, "centre's_neighbours": [{"atoms": "Si2–Si5", "group": "SiH₃, which leaves", "length_ang": 2.353, "bond_order": 0.93, "charge": 0.33}, {"atoms": "Si2–O1", "group": "OH", "length_ang": 1.664, "bond_order": 0.75, "charge": -0.91, "hydrogen_bonds_accepted": 0, "angle_from_the_leaving_atom": 111}, {"atoms": "Si2–O3", "group": "OH", "length_ang": 1.664, "bond_order": 0.75, "charge": -0.91, "hydrogen_bonds_accepted": 0, "angle_from_the_leaving_atom": 104}, {"atoms": "Si2–Si4", "group": "SiH₃", "length_ang": 2.353, "bond_order": 0.93, "charge": 0.33, "angle_from_the_leaving_atom": 115}], "highest_filled_eV": -9.265, "lowest_empty_eV": 0.773}, "etchant_with_its_waters": {"molecules": "H₃PO₄ + 4 H₂O", "highest_filled_eV": -11.133}}, "mechanism": "direct: no adduct of the new group was found to lie on the path", "lowest_path_found": [{"point": "the reactants' complex", "molecules": "Si₃H₈O₂ + H₃PO₄ + 4 H₂O", "free_energy_at_25_C_kJ_per_mol": {"ωB97M-V": 17.4, "PBE0-D3(BJ)": 9.4, "r²SCAN-D4": 8.4, "LC-ωPBE-D3(BJ)": 15.8, "ωB97M-V in C-PCM": 14.5}, "energy_without_thermal_terms_by_ωB97M-V_kJ_per_mol": -46.8, "centre": "Si2", "centre's_charge": 1.05, "centre's_neighbours": [{"atoms": "Si2–Si5", "group": "SiH₃, which leaves", "length_ang": 2.351, "bond_order": 0.94, "charge": 0.35}, {"atoms": "Si2–O1", "group": "OH", "length_ang": 1.663, "bond_order": 0.75, "charge": -0.89, "hydrogen_bonds_accepted": 1, "angle_from_the_leaving_atom": 106}, {"atoms": "Si2–O3", "group": "OH", "length_ang": 1.672, "bond_order": 0.73, "charge": -0.88, "hydrogen_bonds_accepted": 1, "angle_from_the_leaving_atom": 109}, {"atoms": "Si2–Si4", "group": "SiH₃", "length_ang": 2.361, "bond_order": 0.93, "charge": 0.32, "angle_from_the_leaving_atom": 115}]}, {"point": "saddle 1", "what": "Between the two ends of its descents, Si2–O13 forms, Si2–Si5 breaks and H27 moves from O13 to O9.", "unstable_mode_per_cm": "66i", "that_mode_mostly_changes": ["Si2–Si5"], "free_energy_at_25_C_kJ_per_mol": {"ωB97M-V": 93.5, "PBE0-D3(BJ)": 90.0, "r²SCAN-D4": 87.4, "LC-ωPBE-D3(BJ)": 106.3, "ωB97M-V in C-PCM": 97.1}, "energy_without_thermal_terms_by_ωB97M-V_kJ_per_mol": 36.9, "centre": "Si2", "centre's_charge": 1.43, "centre's_neighbours": [{"atoms": "Si2–Si5", "group": "SiH₃, which leaves", "length_ang": 3.209, "bond_order": 0.24, "charge": -0.23}, {"atoms": "Si2–O1", "group": "OH", "length_ang": 1.67, "bond_order": 0.7, "charge": -0.85, "hydrogen_bonds_accepted": 1, "angle_from_the_leaving_atom": 82}, {"atoms": "Si2–O3", "group": "OH", "length_ang": 1.676, "bond_order": 0.69, "charge": -0.85, "hydrogen_bonds_accepted": 1, "angle_from_the_leaving_atom": 78}, {"atoms": "Si2–Si4", "group": "SiH₃", "length_ang": 2.325, "bond_order": 0.93, "charge": 0.33, "angle_from_the_leaving_atom": 76}, {"atoms": "Si2–O13", "group": "OH", "length_ang": 1.692, "bond_order": 0.65, "charge": -0.86, "hydrogen_bonds_accepted": 1, "angle_from_the_leaving_atom": 175}]}, {"point": "intermediate 1", "what": "an intermediate with the bond broken and a new group on the centre", "molecules": "Si₂H₆O₃ + H₃PO₄ + SiH₃⁻ + H₃O⁺ + 2 H₂O", "free_energy_at_25_C_kJ_per_mol": {"ωB97M-V": 85.1, "PBE0-D3(BJ)": 80.4, "r²SCAN-D4": 73.3, "LC-ωPBE-D3(BJ)": 99.9, "ωB97M-V in C-PCM": 89.3}, "energy_without_thermal_terms_by_ωB97M-V_kJ_per_mol": 28.3, "centre": "Si2", "centre's_charge": 1.53, "centre's_neighbours": [{"atoms": "Si2–Si5", "group": "SiH₃, which leaves", "length_ang": 4.105, "bond_order": 0, "charge": -0.21}, {"atoms": "Si2–O1", "group": "OH", "length_ang": 1.635, "bond_order": 0.77, "charge": -0.93, "hydrogen_bonds_accepted": 0, "angle_from_the_leaving_atom": 94}, {"atoms": "Si2–O3", "group": "OH", "length_ang": 1.65, "bond_order": 0.73, "charge": -0.89, "hydrogen_bonds_accepted": 1, "angle_from_the_leaving_atom": 46}, {"atoms": "Si2–Si4", "group": "SiH₃", "length_ang": 2.344, "bond_order": 0.9, "charge": 0.3, "angle_from_the_leaving_atom": 81}, {"atoms": "Si2–O13", "group": "OH", "length_ang": 1.666, "bond_order": 0.7, "charge": -0.86, "hydrogen_bonds_accepted": 1, "angle_from_the_leaving_atom": 153}]}, {"point": "saddle 2", "what": "Between the two ends of its descents, H26 moves from O12 to O6, H30 moves from O10 to O13 and H31 moves from O13 to Si5.", "unstable_mode_per_cm": "1022i", "that_mode_mostly_changes": ["O13–H31", "Si5–H31"], "free_energy_at_25_C_kJ_per_mol": {"ωB97M-V": 92.3, "PBE0-D3(BJ)": 80.9, "r²SCAN-D4": 69.8, "LC-ωPBE-D3(BJ)": 99.7, "ωB97M-V in C-PCM": 100.7}, "energy_without_thermal_terms_by_ωB97M-V_kJ_per_mol": 45.5, "centre": "Si2", "centre's_charge": 1.52, "centre's_neighbours": [{"atoms": "Si2–Si5", "group": "SiH₃, which leaves", "length_ang": 4.098, "bond_order": 0, "charge": -0.06}, {"atoms": "Si2–O1", "group": "OH", "length_ang": 1.668, "bond_order": 0.7, "charge": -0.86, "hydrogen_bonds_accepted": 1, "angle_from_the_leaving_atom": 142}, {"atoms": "Si2–O3", "group": "OH", "length_ang": 1.665, "bond_order": 0.69, "charge": -0.88, "hydrogen_bonds_accepted": 1, "angle_from_the_leaving_atom": 99}, {"atoms": "Si2–Si4", "group": "SiH₃", "length_ang": 2.345, "bond_order": 0.91, "charge": 0.31, "angle_from_the_leaving_atom": 81}, {"atoms": "Si2–O13", "group": "OH", "length_ang": 1.621, "bond_order": 0.81, "charge": -0.92, "hydrogen_bonds_accepted": 1, "angle_from_the_leaving_atom": 42}], "other_changing_bonds": [{"atoms": "Si5–H31", "length_ang": 1.917, "bond_order": 0.46}, {"atoms": "O6–H26", "length_ang": 1.457, "bond_order": 0.23}, {"atoms": "O10–H30", "length_ang": 1.034, "bond_order": 0.64}, {"atoms": "O12–H26", "length_ang": 1.054, "bond_order": 0.6}, {"atoms": "O13–H30", "length_ang": 1.513, "bond_order": 0.19}, {"atoms": "O13–H31", "length_ang": 1.174, "bond_order": 0.44}]}, {"point": "the products' complex", "molecules": "Si₂H₆O₃ + H₃PO₄ + SiH₄ + 3 H₂O", "free_energy_at_25_C_kJ_per_mol": {"ωB97M-V": -98.3, "PBE0-D3(BJ)": -83.3, "r²SCAN-D4": -96.4, "LC-ωPBE-D3(BJ)": -88.8, "ωB97M-V in C-PCM": -102.1}, "energy_without_thermal_terms_by_ωB97M-V_kJ_per_mol": -145.1, "centre": "Si2", "centre's_charge": 1.53, "centre's_neighbours": [{"atoms": "Si2–Si5", "group": "SiH₄, which leaves", "length_ang": 4.841, "bond_order": 0, "charge": 0.57}, {"atoms": "Si2–O1", "group": "OH", "length_ang": 1.627, "bond_order": 0.81, "charge": -0.92, "hydrogen_bonds_accepted": 0}, {"atoms": "Si2–O3", "group": "OH", "length_ang": 1.661, "bond_order": 0.71, "charge": -0.88, "hydrogen_bonds_accepted": 1}, {"atoms": "Si2–Si4", "group": "SiH₃", "length_ang": 2.34, "bond_order": 0.92, "charge": 0.33}, {"atoms": "Si2–O13", "group": "OH", "length_ang": 1.665, "bond_order": 0.69, "charge": -0.87, "hydrogen_bonds_accepted": 1}]}], "barrier": {"at_25_C_kJ_per_mol": {"ωB97M-V": 93.5, "PBE0-D3(BJ)": 90.0, "r²SCAN-D4": 87.4, "LC-ωPBE-D3(BJ)": 106.3, "ωB97M-V in C-PCM": 100.7}, "range_over_the_methods_kJ_per_mol": 18.9, "that_range_as_percent_of_ωB97M-V's_barrier": 20, "by_ωB97M-V_it_runs": "from the separate reactants to saddle 1", "its_parts_by_ωB97M-V_kJ_per_mol": {"energy_in_a_vacuum": 17.1, "the_continuum": 19.8, "zero_point_energy": 2.4, "thermal_enthalpy": -1.2, "minus_T_times_entropy": 55.4}, "the_same_rise_by_the_structures'_B3LYP-D4_kJ_per_mol": 100.5}, "rates": [{"celsius": 25, "barrier_by_ωB97M-V_kJ_per_mol": 93.5, "log10_of_the_rate_per_second_with_1_mol_per_L_of_etchant": {"ωB97M-V": -3.6, "PBE0-D3(BJ)": -3.0, "r²SCAN-D4": -2.5, "LC-ωPBE-D3(BJ)": -5.8, "ωB97M-V in C-PCM": -4.9}, "log10_of_the_dilute_rate_constant_from_the_separate_reactants_by_ωB97M-V_L_per_mol_s": -3.6}, {"celsius": 80, "barrier_by_ωB97M-V_kJ_per_mol": 104.5, "log10_of_the_rate_per_second_with_1_mol_per_L_of_etchant": {"ωB97M-V": -2.6, "PBE0-D3(BJ)": -2.1, "r²SCAN-D4": -1.7, "LC-ωPBE-D3(BJ)": -4.5, "ωB97M-V in C-PCM": -3.7}}, {"celsius": 160, "barrier_by_ωB97M-V_kJ_per_mol": 120.8, "log10_of_the_rate_per_second_with_1_mol_per_L_of_etchant": {"ωB97M-V": -1.6, "PBE0-D3(BJ)": -1.2, "r²SCAN-D4": -0.9, "LC-ωPBE-D3(BJ)": -3.1, "ωB97M-V in C-PCM": -2.6}}], "another_path": {"mechanism": "associative: the centre takes a new group, and the bond breaks afterwards", "points": ["the reactants' complex", {"point": "saddle 3", "what": "Between the two ends of its descents, Si2–O13 forms.", "unstable_mode_per_cm": "66i", "that_mode_mostly_changes": ["Si2–O13"], "free_energy_at_25_C_kJ_per_mol": {"ωB97M-V": 79.1, "PBE0-D3(BJ)": 74.9, "r²SCAN-D4": 69.4, "LC-ωPBE-D3(BJ)": 82.0, "ωB97M-V in C-PCM": 83.4}, "energy_without_thermal_terms_by_ωB97M-V_kJ_per_mol": 5.5, "centre": "Si2", "centre's_charge": 1.11, "centre's_neighbours": [{"atoms": "Si2–Si5", "group": "SiH₃, which leaves", "length_ang": 2.412, "bond_order": 0.86, "charge": 0.22}, {"atoms": "Si2–O1", "group": "OH", "length_ang": 1.691, "bond_order": 0.69, "charge": -0.85, "hydrogen_bonds_accepted": 1, "angle_from_the_leaving_atom": 100}, {"atoms": "Si2–O3", "group": "OH", "length_ang": 1.697, "bond_order": 0.68, "charge": -0.84, "hydrogen_bonds_accepted": 1, "angle_from_the_leaving_atom": 99}, {"atoms": "Si2–Si4", "group": "SiH₃", "length_ang": 2.356, "bond_order": 0.91, "charge": 0.33, "angle_from_the_leaving_atom": 99}, {"atoms": "Si2–O13", "group": "OH₂", "length_ang": 2.162, "bond_order": 0.24, "charge": -0.74, "hydrogen_bonds_accepted": 0, "angle_from_the_leaving_atom": 178}]}, {"point": "intermediate 2", "what": "an adduct", "molecules": "Si₃H₁₀O₃ + H₃PO₄ + 3 H₂O", "free_energy_at_25_C_kJ_per_mol": {"ωB97M-V": 71.0, "PBE0-D3(BJ)": 67.8, "r²SCAN-D4": 63.6, "LC-ωPBE-D3(BJ)": 74.3, "ωB97M-V in C-PCM": 69.0}, "energy_without_thermal_terms_by_ωB97M-V_kJ_per_mol": 4.3, "centre": "Si2", "centre's_charge": 1.15, "centre's_neighbours": [{"atoms": "Si2–Si5", "group": "SiH₃, which leaves", "length_ang": 2.449, "bond_order": 0.81, "charge": 0.17}, {"atoms": "Si2–O1", "group": "OH", "length_ang": 1.697, "bond_order": 0.68, "charge": -0.87, "hydrogen_bonds_accepted": 1, "angle_from_the_leaving_atom": 97}, {"atoms": "Si2–O3", "group": "OH", "length_ang": 1.695, "bond_order": 0.69, "charge": -0.85, "hydrogen_bonds_accepted": 1, "angle_from_the_leaving_atom": 97}, {"atoms": "Si2–Si4", "group": "SiH₃", "length_ang": 2.362, "bond_order": 0.9, "charge": 0.3, "angle_from_the_leaving_atom": 93}, {"atoms": "Si2–O13", "group": "OH₂", "length_ang": 2.004, "bond_order": 0.32, "charge": -0.72, "hydrogen_bonds_accepted": 0, "angle_from_the_leaving_atom": 178}]}, {"point": "saddle 4", "what": "Between the two ends of its descents, Si2–Si5 breaks and H32 moves from O14 to O11.", "unstable_mode_per_cm": "101i", "that_mode_mostly_changes": ["Si2–Si5"], "free_energy_at_25_C_kJ_per_mol": {"ωB97M-V": 96.0, "PBE0-D3(BJ)": 90.0, "r²SCAN-D4": 88.2, "LC-ωPBE-D3(BJ)": 107.1, "ωB97M-V in C-PCM": 94.4}, "energy_without_thermal_terms_by_ωB97M-V_kJ_per_mol": 36.9, "centre": "Si2", "centre's_charge": 1.4, "centre's_neighbours": [{"atoms": "Si2–Si5", "group": "SiH₃, which leaves", "length_ang": 3.11, "bond_order": 0.3, "charge": -0.19}, {"atoms": "Si2–O1", "group": "OH", "length_ang": 1.679, "bond_order": 0.69, "charge": -0.85, "hydrogen_bonds_accepted": 1, "angle_from_the_leaving_atom": 83}, {"atoms": "Si2–O3", "group": "OH", "length_ang": 1.682, "bond_order": 0.68, "charge": -0.85, "hydrogen_bonds_accepted": 1, "angle_from_the_leaving_atom": 81}, {"atoms": "Si2–Si4", "group": "SiH₃", "length_ang": 2.324, "bond_order": 0.93, "charge": 0.32, "angle_from_the_leaving_atom": 78}, {"atoms": "Si2–O14", "group": "OH", "length_ang": 1.693, "bond_order": 0.64, "charge": -0.87, "hydrogen_bonds_accepted": 1, "angle_from_the_leaving_atom": 176}], "other_changing_bonds": [{"atoms": "O11–H32", "length_ang": 1.034, "bond_order": 0.64}, {"atoms": "O14–H32", "length_ang": 1.507, "bond_order": 0.19}]}, "intermediate 1", "saddle 2", "the products' complex"], "barrier_at_25_C_kJ_per_mol": {"ωB97M-V": 96.0, "PBE0-D3(BJ)": 90.0, "r²SCAN-D4": 88.2, "LC-ωPBE-D3(BJ)": 107.1, "ωB97M-V in C-PCM": 100.7}}, "net_reaction": {"about": "That bond's reaction with the neutral reagent, between separate molecules in the continuum with no explicit water, each at 1 mol/L but for water, which is pure. Against eight measured equilibria, ωB97M-V's net reactions are 28 kJ/mol (109%) too favourable for the four in which HF replaces a borate's OH, and 6 (47%) off on average for the rest.", "smiles": "O + O[Si](O)([SiH3])[SiH3] >> O[Si](O)(O)[SiH3] + [SiH4]", "free_energy_at_25_C_kJ_per_mol": {"ωB97M-V": -127.6, "PBE0-D3(BJ)": -106.6, "r²SCAN-D4": -122.2, "LC-ωPBE-D3(BJ)": -113.1, "CCSD(T)": -122.5, "ωB97M-V in C-PCM": -131.7}, "energy_without_thermal_terms_by_ωB97M-V_kJ_per_mol": -112.7}, "other_saddles_or_held_points": {"about": "These are the structures' own B3LYP-D4 energies, with no thermal terms, above the reactants' complex. None is on the paths above.", "list": [{"between": ["the reactants' complex", "the products' complex"], "is_a_saddle": true, "energy_kJ_per_mol": 97.9, "changing_bonds_ang": ["Si–Si 3.11", "O–H 1.03", "O–H 1.52"]}, {"between": ["the products' complex", "an adduct"], "is_a_saddle": true, "energy_kJ_per_mol": 102.3, "changing_bonds_ang": ["Si–Si 3.08"]}]}, "starts_in_the_search": 8406, "series": ["Si–SiH₃, with OH or SiH₃ on the centre, in which what changes is the number of SiH₃ groups on the centre", "Si(SiH₃)–SiH₃, with H or OH on the centre, in which what changes is the number of OH groups on the centre", "Si(SiH₃)–SiH₃, with OH or F on the centre, in which what changes is the number of F groups on the centre", "M(OH)₂ with two M′H₃ groups, one of which leaves, in which what changes is the elements M and M′", "Si(SiH₃)(OH)₂–SiH₃ with each etchant"], "structures_ang": {"the separate cluster": ["O -1.272 -1.494 0.429", "Si -0.250 -0.180 0.429", "O -0.117 0.490 1.946", "Si -1.259 1.321 -1.077", "Si 1.951 -0.820 -0.104", "H -1.014 -2.288 0.924", "H -0.899 0.903 2.347", "H -2.605 1.724 -0.587", "H -0.422 2.542 -1.217", "H -1.409 0.693 -2.417", "H 2.867 0.349 -0.034", "H 1.998 -1.378 -1.482", "H 2.433 -1.861 0.844"], "the reactants' complex": ["O 0.471 -0.239 -1.927", "Si -1.140 -0.052 -1.561", "O -1.237 0.738 -0.091", "Si -2.184 -2.162 -1.385", "Si -2.014 1.341 -3.242", "O 0.272 -1.913 2.178", "O 3.202 1.602 -0.048", "P 2.236 0.777 0.866", "O 1.894 -0.576 0.320", "O 0.936 1.641 1.099", "O 3.004 0.768 2.220", "O 2.220 1.844 -2.436", "O -2.212 -0.559 2.039", "O 1.844 -0.665 3.994", "H 1.043 -0.528 -1.165", "H -3.028 -1.073 1.930", "H -3.585 -2.027 -0.904", "H -2.204 -2.817 -2.720", "H -1.437 -3.034 -0.439", "H -3.475 1.525 -3.037", "H -1.796 0.738 -4.583", "H -1.354 2.674 -3.203", "H -0.608 -1.483 2.140", "H 0.776 -1.521 1.431", "H 2.872 1.720 -1.008", "H 2.836 1.616 -3.149", "H -2.378 0.025 2.797", "H 1.556 1.114 -2.418", "H 1.190 -1.159 3.426", "H 0.108 1.321 0.623", "H -1.666 0.275 0.679", "H 2.552 0.221 2.970", "H 1.310 -0.135 4.607"], "saddle 1": ["O -1.617 0.377 0.474", "Si -1.339 -0.611 -0.844", "O -0.490 0.121 -2.090", "Si -2.993 -2.109 -1.497", "Si -3.592 1.275 -2.135", "O 3.365 -1.021 -1.073", "O 1.868 1.970 0.599", "P 1.594 1.034 1.730", "O 1.822 -0.479 1.342", "O 0.128 1.147 2.291", "O 2.533 1.321 2.930", "O 1.946 1.005 -1.752", "O -0.078 -1.478 -0.123", "O 2.254 -0.058 5.078", "H -2.344 1.001 0.289", "H -1.019 0.666 -2.699", "H -4.187 -1.932 -0.634", "H -3.356 -1.881 -2.918", "H -2.549 -3.532 -1.371", "H -3.972 2.707 -1.790", "H -4.901 0.829 -2.759", "H -2.820 1.566 -3.423", "H 3.151 -0.975 -0.121", "H 4.325 -0.889 -1.130", "H 1.903 1.461 -0.828", "H 2.544 0.186 -1.593", "H 1.084 -0.893 0.781", "H 1.012 0.661 -1.938", "H 2.231 -1.011 4.892", "H -0.589 0.889 1.633", "H 0.276 -2.235 -0.614", "H 2.401 0.757 3.776", "H 1.407 0.131 5.515"], "intermediate 1": ["O -0.027 1.610 -0.108", "Si -1.066 0.814 -1.089", "O -0.658 -0.773 -1.277", "Si -1.306 1.859 -3.173", "Si 1.890 -1.160 -3.143", "O -0.185 -2.234 0.781", "O -1.800 -1.430 2.582", "P -1.624 -0.067 3.163", "O -2.217 0.110 4.614", "O -0.124 0.365 3.282", "O -2.425 1.053 2.424", "O 1.719 -0.826 1.828", "O -2.465 0.874 -0.186", "O 2.564 0.797 -0.150", "H 0.935 1.383 -0.145", "H 0.140 -0.965 -1.946", "H 0.026 1.985 -3.820", "H -1.885 3.219 -3.006", "H -2.197 1.069 -4.064", "H 2.614 -2.478 -3.370", "H 2.005 -0.599 -4.551", "H 3.080 -0.398 -2.546", "H -0.410 -1.698 -0.066", "H 0.660 -1.803 1.143", "H -0.891 -1.978 1.480", "H -1.792 -0.430 5.304", "H 0.570 -0.100 2.713", "H 2.132 -0.243 1.137", "H 2.444 -1.232 2.328", "H -3.288 0.505 -0.543", "H -2.456 0.983 1.418", "H 3.282 1.435 -0.012", "H 2.757 0.354 -1.002"], "saddle 2": ["O -1.536 -2.045 -1.188", "Si -1.237 -0.421 -1.426", "O -2.317 0.472 -0.526", "Si -1.380 0.147 -3.697", "Si 1.819 2.304 -1.591", "O 2.519 0.401 2.581", "O -0.380 -3.449 0.746", "P 0.403 -2.626 1.842", "O -0.655 -1.812 2.678", "O 1.307 -1.581 1.083", "O 1.188 -3.530 2.703", "O 0.777 1.953 1.659", "O 0.217 -0.189 -0.750", "O -1.409 0.633 2.002", "H -2.378 -2.430 -1.480", "H -3.258 0.497 -0.765", "H -2.643 -0.386 -4.273", "H -1.366 1.623 -3.858", "H -0.231 -0.434 -4.437", "H 2.145 3.595 -0.876", "H 1.203 2.819 -2.867", "H 3.187 1.871 -2.057", "H 2.268 -0.411 2.084", "H 3.419 0.622 2.293", "H -0.852 -2.929 0.031", "H 1.538 1.347 2.065", "H -0.933 -0.899 2.365", "H 0.937 1.969 0.677", "H -0.111 1.462 1.806", "H 0.864 -1.016 0.339", "H 0.804 0.809 -0.951", "H -1.886 0.628 1.132", "H -2.023 1.006 2.657"], "the products' complex": ["O -1.342 0.452 -1.226", "Si -0.199 0.456 -2.382", "O 0.360 1.980 -2.734", "Si -1.024 -0.648 -4.273", "Si -0.146 -3.175 0.820", "O 1.966 3.280 -0.883", "O -0.494 1.167 1.197", "P 0.920 0.966 1.651", "O 1.819 2.230 1.458", "O 1.599 -0.250 0.906", "O 1.094 0.661 3.163", "O -2.531 -0.227 2.423", "O 1.136 -0.280 -1.713", "O -0.650 -0.833 4.264", "H 0.994 -3.200 -0.128", "H -0.211 2.598 -3.218", "H -1.499 -2.004 -3.897", "H -2.154 0.120 -4.857", "H 0.052 -0.773 -5.291", "H -1.095 -2.105 0.436", "H 0.348 -2.946 2.198", "H -0.845 -4.485 0.767", "H 1.403 2.833 -1.558", "H 2.872 3.219 -1.225", "H -1.081 0.731 -0.305", "H -1.853 0.278 1.915", "H 1.863 2.623 0.512", "H -2.765 -0.974 1.850", "H -1.436 -0.696 3.669", "H 1.445 -0.286 -0.082", "H 1.973 -0.281 -2.204", "H 0.394 0.048 3.616", "H -0.913 -0.482 5.130"], "saddle 3": ["O -2.041 0.292 0.437", "Si -1.324 0.674 -1.046", "O 0.187 1.441 -0.952", "Si -1.784 -0.737 -2.877", "Si -2.685 2.560 -1.685", "O 2.094 1.306 0.830", "O -1.263 -0.483 2.870", "P 0.319 -0.600 3.003", "O 0.966 0.765 2.989", "O 0.831 -1.581 1.977", "O 0.497 -1.147 4.492", "O 2.184 -1.354 -1.868", "O -0.145 -1.060 -0.518", "O 3.131 -1.072 0.695", "H -2.772 0.875 0.693", "H 0.185 2.384 -1.184", "H -2.513 0.004 -3.945", "H -0.557 -1.316 -3.486", "H -2.659 -1.859 -2.438", "H -2.781 3.672 -0.690", "H -4.086 2.125 -1.966", "H -2.175 3.169 -2.950", "H 1.610 1.138 1.755", "H 1.369 1.317 0.124", "H -1.551 -0.241 1.943", "H 2.302 -2.237 -2.251", "H 2.630 0.456 0.690", "H 2.707 -1.359 -1.035", "H 0.173 -2.053 4.632", "H 0.160 -1.226 0.411", "H 0.668 -1.175 -1.077", "H 2.374 -1.394 1.256", "H 3.948 -1.282 1.172"], "intermediate 2": ["O 1.624 1.534 -0.286", "Si 0.694 0.557 -1.316", "O 0.329 -0.991 -0.729", "Si -0.539 1.540 -3.075", "Si 2.519 -0.124 -2.800", "O -1.920 -2.048 0.293", "O -1.617 -1.638 2.821", "P -0.549 -0.549 3.168", "O -0.607 -0.460 4.752", "O 0.847 -1.184 2.895", "O -0.757 0.767 2.503", "O 2.613 0.439 2.054", "O -0.785 1.167 -0.108", "O -3.242 0.201 -0.549", "H 2.515 1.726 -0.615", "H 0.907 -1.705 -1.034", "H 0.065 2.874 -3.357", "H -1.999 1.743 -2.863", "H -0.368 0.723 -4.310", "H 2.135 -1.278 -3.670", "H 2.910 0.970 -3.744", "H 3.793 -0.536 -2.126", "H -1.079 -1.710 -0.119", "H -2.006 -2.976 0.026", "H -1.754 -1.824 1.825", "H -1.407 -0.039 5.113", "H 1.576 -0.523 2.581", "H 2.219 0.873 1.259", "H 2.762 1.156 2.691", "H -1.704 0.847 -0.339", "H -0.697 1.009 0.877", "H -2.983 -0.722 -0.329", "H -3.495 0.181 -1.485"], "saddle 4": ["O 0.912 -0.232 1.901", "Si 0.528 0.920 0.742", "O 1.150 0.620 -0.792", "Si 0.280 3.148 1.355", "Si 3.474 1.802 1.203", "O -2.079 -0.706 -2.945", "O 0.231 -2.759 1.932", "P -0.648 -3.129 0.690", "O 0.118 -3.287 -0.582", "O -1.309 -4.473 1.181", "O -1.810 -2.090 0.584", "O 0.282 -1.352 -2.249", "O -2.527 1.555 -1.438", "O -1.035 0.327 0.472", "H 1.809 -0.099 2.254", "H 2.072 0.888 -0.940", "H 0.698 3.318 2.770", "H -1.126 3.650 1.240", "H 1.126 4.005 0.487", "H 4.544 0.948 1.863", "H 3.925 3.169 1.675", "H 4.049 1.835 -0.209", "H -2.719 -1.380 -2.667", "H -2.316 0.107 -2.435", "H 0.526 -1.792 1.959", "H 0.219 -2.143 -1.601", "H -1.658 -5.043 0.473", "H 0.642 -0.571 -1.713", "H -0.684 -1.106 -2.534", "H -3.436 1.793 -1.196", "H -2.139 2.364 -1.810", "H -1.514 -1.101 0.516", "H -1.587 0.816 -0.186"]}, "run_times": ["search by a learned potential (OrbMol-v2) plus a model of solvation (33 atoms): 1,161 s on 32 vCPUs (AMD EPYC).", "convergence of saddles, with the descents to their ends, by B3LYP-D4 in C-PCM water, in PySCF, 8 runs (33 atoms): 542 to 3,855 s each on 16 vCPUs (AMD EPYC, Intel Xeon).", "relaxation of the lowest candidates by B3LYP-D4 in C-PCM water, in PySCF, 6 runs (33 atoms): 236 to 981 s each on 16 vCPUs (AMD EPYC).", "vibrations by B3LYP-D4 in C-PCM water, in PySCF, 9 runs (33 atoms): 950 to 1,582 s each on 32 vCPUs (AMD EPYC, Intel Xeon).", "def2-TZVPD single points in PySCF, in four functionals in SMD water, and in ωB97M-V also in C-PCM and a vacuum, 11 runs (33 atoms): 818 to 998 s each on 8 vCPUs (AMD EPYC, Intel Xeon).", "search by a learned potential (OrbMol-v2) plus a model of solvation, 4 runs (11 to 20 atoms): 25 to 636 s each on 16 vCPUs (AMD EPYC, Intel Xeon).", "relaxation of the lowest candidates by B3LYP-D4 in C-PCM water, in PySCF, 4 runs (3 to 13 atoms): 15 to 99 s each on 4 vCPUs (AMD EPYC).", "vibrations by B3LYP-D4 in C-PCM water, in PySCF, 4 runs (3 to 13 atoms): 7 to 368 s each on 4 vCPUs (AMD EPYC).", "relaxation of the lowest candidates by B3LYP-D4 in C-PCM water, in PySCF, 2 runs (20 atoms): 146 to 182 s each on 8 vCPUs (AMD EPYC).", "vibrations by B3LYP-D4 in C-PCM water, in PySCF, 2 runs (20 atoms): 343 to 352 s each on 16 vCPUs (AMD EPYC, Intel Xeon).", "def2-TZVPD single points in PySCF, in four functionals in SMD water, and in ωB97M-V also in C-PCM and a vacuum, 6 runs (3 to 20 atoms): 18 to 464 s each on 4 vCPUs (AMD EPYC, Intel Xeon).", "search by a learned potential (OrbMol-v2) plus a model of solvation, 2 runs (3 to 5 atoms): 10 to 16 s each on 4 vCPUs (AMD EPYC)."]}